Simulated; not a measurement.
{"formula": "FeGe2", "space_group": "Fm-3m", "property": "magnetic moments under pressure", "method": {"name": "r²SCAN, from cells of slightly less and more volume with the shape and atoms relaxed, at 0 K", "program": "dft", "known_error": "In our tests of r²SCAN on three strongly magnetic metals, the net moment's fall with pressure was within 12% of the measured one in two of them, but three times too small in YFe₂, and in 29 crystals whose d ln m/d ln V was 1 or more, another meta-GGA found no magnetic order in half, and typically differed by a factor of two in the rest."}, "notes": ["The remaining notes are on the crystal's structure and ground state.", "r²SCAN puts the magnetic metals Cr, Fe and Co too low in energy beside many of their compounds, so one that has been made can seem unstable, most of all where that element is among its competing phases.", "r²SCAN can give a metal moments that are too large, or that the real one lacks, and can choose the wrong order."], "caution": "Some of these results are doubtful; see the notes after them.", "structure": {"cell": {"a": 5.78}, "sites": [["Fe", "4a", 0, 0, 0], ["Ge", "8c", 0.25, 0.25, 0.25]], "relaxed_in": "r²SCAN", "starting_structure": "a guess, made by putting other elements into a known structure and scaling its cell"}, "values": {"log_moment_slope_with_log_volume": 1.97, "hydrostatic_bulk_modulus_GPa": 71.6}, "ground_state": {"method": "r²SCAN", "program": "dft", "energy_above_hull_meV_per_atom": 244, "magnetic_order": "antiferromagnetic"}, "notes_on_the_results": {"notes": ["With 2% less and more volume (steps of 0.02 in ln V), and the shape and atoms relaxed, in the same magnetic order, the pressure changes by +1.70 and −1.17 GPa, which is a bulk modulus of 71.6 GPa.", "The integral of the spin density's size, which is 0.88 μB per atom, changes by −3.62% when squeezed and by +4.27% when stretched, so d ln m/d ln V is 1.97.", "Its elastic constants give a hydrostatic bulk modulus of 82.2 GPa instead, so the modulus and any slopes are rough.", "The remaining notes are on the crystal's structure and ground state.", "Another structure of this formula, one from the Materials Project in space group I4/mcm, lies 115 meV per atom below the crystal.", "In its magnetic order, a distortion strains the crystal by up to 0.8%, which is averaged out in the structure that is given."]}, "run_times": {"this_property": ["r²SCAN relaxation in a fixed cell, 7 runs (6 atoms, 864 k-points, spin-polarised, 1 step): 7 to 10 s each on 16 vCPUs (AMD EPYC), summing to 58 s."]}}